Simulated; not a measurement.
{"formula": "SrCaMgAs2", "space_group": "Cmc2_1", "property": "spin–orbit splittings at the band edges", "method": {"name": "r²SCAN with spin–orbit coupling", "program": "dft", "known_error": "In our tests on 11 semiconductors with no atom heavier than tellurium, r²SCAN's split-off energies were typically 5% under the measured ones (in Carrier and Wei, arXiv:cond-mat/0403409), while its gaps are usually too narrow, and its spin splittings have had only one test against measurement (Sakano et al., arXiv:1205.3005)."}, "notes": ["The bands, and so the gap, were made self-consistent with spin–orbit coupling, with no atom moved.", "Coordinates of k are in the reciprocal axes of the conventional cell.", "The remaining notes are on the crystal's structure and ground state.", "The gap in r²SCAN+rVV10 is typically 20 to 30% too narrow, by our tests."], "caution": "Some of these results are doubtful; see the notes after them.", "values": {"r²SCAN_gap_without_the_coupling_eV": 1.3, "r²SCAN_gap_with_the_coupling_eV": 1.26, "valence_top_at": "near k = (0.03, 0.03, 0)", "conduction_bottom_at": "zone-boundary point k = (0, 1, 0)", "valence_spin_splitting_meV": 21, "valence_spin_splitting_coefficient_α_eV_Å": 0.29, "conduction_spin_splitting_meV": 0, "conduction_spin_splitting_coefficient_α_eV_Å": "under 0.05"}, "structure": {"cell": {"a": 4.376, "b": 16.999, "c": 7.066}, "sites": [["Sr", "4a", 0, 0.1994, 0], ["Ca", "4a", 0, 0.0282, 0.309], ["Mg", "4a", 0, 0.404, 0.1455], ["As", "4a", 0, 0.1695, 0.5476], ["As", "4a", 0, 0.4419, 0.519]], "relaxed_in": "r²SCAN+rVV10", "starting_structure": "a calculated one, made by putting other elements into a structure from the Materials Project or the Crystallography Open Database and relaxing it with the learned potential PET-OMat"}, "ground_state": {"method": "r²SCAN+rVV10", "program": "dft", "energy_above_hull_meV_per_atom": 0, "magnetic_order": "none"}, "notes_on_the_results": {"notes": ["Without the coupling, the valence edge at Γ has three levels within 305 meV. With it, the second pair of levels there lies 232 meV lower than the first, and the third 441 meV lower. The closest fit to one threefold level has a split-off energy of 254 meV. That doesn't count as a value, since levels so far apart may be unrelated, and fit by chance.", "Without the coupling, the conduction edge isn't a threefold level that lies clear of the other bands, so it gets no split-off energy.", "Spins at the valence edge: the band's two branches lie 21 meV apart. The edge lies 0.041 Å⁻¹ from Γ, where time reversal makes them meet, and 4.1 meV higher than the band there. Near Γ they part by 2αk, with a linear coefficient α of 0.29 eV Å along [1 0 0], 0.16 along [0 1 0], and next to nothing at right angles to both. The spins turn the opposite way to k as k goes round the point, in Dresselhaus's pattern. Their component along any one axis makes up at most 79% of their squared length, with each direction of k weighted by its splitting squared. Rashba's pattern makes up 9% of the spins' squared length, with the same weights.", "Spins at the conduction edge: the band's two branches lie within 1 meV of each other. Near the zone-boundary point k = (0, 1, 0) they have no splitting that is linear in k, or one with a coefficient under 0.05 eV Å. The fit gives about 0.017, which is too small to be resolved here."]}, "run_times": {"this_property": ["r²SCAN single point, 2 runs (10 atoms): 12 s (40 k-points) and 20 s (162 k-points) on 4 vCPUs (AMD EPYC).", "r²SCAN single point with band energies, 3 runs (10 atoms, 40 k-points): from 12 s (bands at 8 k-points) to 24 s (bands at 63 k-points) on 4 vCPUs (AMD EPYC), summing to 53 s.", "r²SCAN+SOC single point with band energies (10 atoms, 40 k-points, with a search for the band edges over many further k-points): 38 s on 16 vCPUs (AMD EPYC).", "Together these used 16 vCPU-minutes."]}}